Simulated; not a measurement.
{"material": "amorphous Hf₆₂Zr₂₅Sr₁₃ oxide", "family": "amorphous high-κ oxides", "design": {"base": "Hf", "second": "Sr", "second_percent": 13, "third": "Zr", "third_percent": 25, "fourth": null, "fourth_percent": 0, "nitrogen": 0}, "nominal_atomic_percent": {"Hf": 21.6, "O": 65.16, "Sr": 4.53, "Zr": 8.71}, "method": "One cell of this glass, which learned potentials quenched from the melt and DFT then relaxed. One cell's values scatter about the glass's. Springs kept the hot anions from pairing. So fast a quench leaves more disorder than a real glass has, and the composition may really crystallise or unmix. VASP then calculated the cells in r²SCAN+rVV10 at one k-point, without spin. A cell counts as relaxed if no force is over 0.15 eV/Å. A learned potential proposes how the ions follow a strain or a field, and directions in which it slides are pinned. That can leave one cell's modulus a fifth too high. The moduli are Voigt's averages, an upper bound. Neighbours are counted within 1.32 times the cation's usual distance to its three nearest anions, and their means are over the cations. The mean bond length averages each kind of bond's median. The formation energy is from the elements' crystals and molecules, whose runs had their own cutoff and k-meshes, with no correction. The electrons' responses are plain r²SCAN's. The spectrum is of independent electrons on a finer mesh, with the empty bands raised by HSE06's shift. Tauc's line is fitted where α is 30,000 to 200,000 per cm, and no gap is given where it ends well below the cells' lowest transitions. The index is at 633 nm, from ε∞ in a finite field, with that spectrum's dispersion.", "check_against_measurements": {"summary": "Against measurements on dense films and bulk glasses of oxides and oxynitrides, this method's mean error, and its root-mean-square error in a change, were: density 1% low and 5% (45 cases); Young's modulus 18% low and 21% (29 cases); index 1% high and 3% (34 cases); dielectric constant κ 3% low and 37% (76 cases); Tauc gap 13% low and 23% (31 cases, and 1 with no value). Over amorphous materials of all sorts, they were 1% high and 2% for 50 bond lengths, and 1% high and 13% for 53 coordination numbers. No formation energy or thermal conductivity was compared.", "properties": {"density": {"bar": "met", "least_change_taken_as_resolved": "12%"}, "Young's modulus": {"bar": "missed, with an error in a change of 21% (23% among films), against a bar of 11% and 64% for predicting no change", "least_change_taken_as_resolved": "26%"}, "refractive index": {"bar": "missed, with an error in a change of 4.1% among films, against a bar of 3.5% and 19% for predicting no change", "least_change_taken_as_resolved": "7%"}, "dielectric constant κ": {"bar": "missed, with an error in a change of 37% (45% among films), against a bar of 15% and 90% for predicting no change", "least_change_taken_as_resolved": "57%"}, "Tauc gap": {"bar": "missed, with an error in a change of 23%, against a bar of 9% and 39% for predicting no change", "least_change_taken_as_resolved": "26%"}, "mean bond length": {"bar": "missed, with an error in a change of 2.7% among films, against a bar of 2% and 22% for predicting no change", "least_change_taken_as_resolved": "4%"}, "mean coordination number": {"bar": "missed, with an error in a change of 13% (15% among films), against a bar of 10% and 69% for predicting no change", "least_change_taken_as_resolved": "17%"}}}, "atoms_in_the_cell": {"Hf": 22, "O": 67, "Sr": 5, "Zr": 9}, "density_g_per_cm3": 7.505, "youngs_modulus_gpa": 118.849, "mean_coordination": 6.333, "mean_bond_length_angstrom": 2.186, "formation_energy_ev_per_atom": -3.675, "static_dielectric_constant": 17.491, "refractive_index": 2.031, "tauc_gap_ev": 5.507, "bulk_modulus_gpa": 104.993, "shear_modulus_gpa": 45.316, "electronic_dielectric_constant": 4.004, "hse06_gap_between_levels_at_gamma_ev": 5.23, "failures": [], "structure_from_the_learned_potential": {"cubic_cell_side_angstrom": 11.182, "positions_angstrom": {"Hf": [[8.093, 2.865, 2.723], [2.383, 0.817, 1.244], [6.346, 8.437, 4.598], [4.127, 10.911, 4.646], [5.137, 2.652, 0.132], [6.269, 0.149, 2.18], [1.002, 3.509, 7.145], [9.154, 10.22, 3.986], [10.589, 6.583, 10.457], [7.445, 7.514, 8.179], [10.84, 3.406, 10.7], [5.306, 10.323, 10.306], [10.827, 4.431, 4.359], [1.286, 1.201, 4.686], [7.475, 4.942, 10.828], [3.683, 8.922, 1.772], [4.27, 8.342, 7.411], [3.775, 1.159, 8.098], [5.867, 5.689, 2.199], [10.161, 0.79, 1.248], [10.016, 9.215, 8.351], [2.258, 9.831, 9.778]], "O": [[8.79, 6.62, 7.039], [2.836, 2.614, 7.229], [2.34, 8.664, 8.174], [3.31, 1.679, 4.201], [0.528, 1.361, 11.161], [4.224, 6.831, 8.783], [4.642, 2.413, 9.358], [7.3, 9.683, 3.077], [4.22, 10.174, 8.519], [0.419, 6.147, 5.528], [0.877, 4.937, 2.966], [0.344, 7.359, 8.993], [4.974, 0.902, 6.498], [7.54, 4.565, 1.725], [1.761, 9.859, 0.979], [9.649, 2.777, 4.044], [0.699, 5.109, 10.974], [6.239, 8.542, 9.694], [5.692, 9.623, 1.036], [6.071, 7.368, 6.66], [9.211, 5.683, 4.336], [0.847, 2.979, 9.105], [2.01, 0.326, 8.625], [5.385, 9.687, 5.978], [5.777, 0.731, 4.014], [6.564, 0.016, 8.909], [8.304, 8.656, 5.079], [10.917, 8.504, 6.747], [6.168, 0.766, 0.099], [1.262, 3.279, 5.079], [9.403, 4.936, 10.311], [3.104, 7.453, 6.1], [4.612, 9.05, 3.646], [10.55, 0.352, 4.733], [8.148, 0.216, 5.38], [3.497, 0.121, 10.738], [4.428, 6.937, 1.399], [9.776, 0.027, 7.915], [10.519, 7.587, 0.969], [6.02, 2.323, 2.043], [9.693, 2.293, 9.434], [2.267, 10.77, 5.284], [8.982, 0.13, 10.923], [5.202, 4.744, 0.085], [0.198, 10.059, 9.662], [1.925, 5.254, 7.544], [6.686, 5.856, 9.219], [7.018, 3.251, 4.329], [4.814, 4.177, 5.66], [0.903, 1.016, 2.619], [3.256, 2.578, 0.898], [9.038, 7.871, 9.67], [9.714, 2.785, 1.172], [10.077, 10.133, 2.053], [0.347, 1.49, 6.817], [7.828, 1.749, 7.45], [2.19, 7.799, 2.602], [6.309, 6.595, 3.88], [10.618, 8.631, 3.957], [3.813, 11.017, 2.349], [7.115, 3.027, 10.441], [8.293, 0.821, 2.426], [3.745, 8.662, 10.794], [4.432, 4.49, 2.945], [6.917, 6.734, 0.583], [10.176, 3.666, 6.461], [8.019, 9.378, 7.664]], "Sr": [[4.247, 4.519, 7.999], [8.21, 8.871, 0.65], [2.547, 4.996, 1.307], [7.264, 5.021, 5.822], [2.813, 5.599, 4.581]], "Zr": [[1.342, 7.156, 7.196], [9.827, 7.266, 5.381], [7.918, 1.353, 9.64], [9.553, 1.676, 6.133], [0.105, 0.92, 8.914], [0.434, 8.651, 2.211], [6.83, 11.161, 6.87], [4.998, 2.875, 4.187], [5.142, 7.038, 10.548]]}}, "structure_relaxed_by_dft": {"cubic_cell_side_angstrom": 11.146, "positions_angstrom": {"Hf": [[8.059, 2.836, 2.706], [2.39, 0.83, 1.247], [6.315, 8.389, 4.596], [4.101, 10.872, 4.657], [5.133, 2.637, 0.133], [6.222, 0.112, 2.184], [0.976, 3.519, 7.129], [9.114, 10.186, 3.969], [10.56, 6.571, 10.406], [7.419, 7.48, 8.155], [10.825, 3.412, 10.687], [5.287, 10.294, 10.262], [10.787, 4.427, 4.32], [1.273, 1.209, 4.709], [7.456, 4.919, 10.788], [3.678, 8.891, 1.761], [4.265, 8.325, 7.404], [3.743, 1.165, 8.068], [5.856, 5.677, 2.193], [10.162, 0.805, 1.3], [9.975, 9.183, 8.31], [2.235, 9.807, 9.755]], "O": [[8.792, 6.59, 7.036], [2.8, 2.605, 7.182], [2.34, 8.628, 8.166], [3.278, 1.657, 4.161], [0.543, 1.369, 11.143], [4.186, 6.791, 8.761], [4.633, 2.412, 9.327], [7.263, 9.63, 3.062], [4.188, 10.162, 8.491], [0.411, 6.122, 5.478], [0.879, 4.913, 2.916], [0.309, 7.35, 8.911], [4.927, 0.885, 6.462], [7.506, 4.54, 1.714], [1.773, 9.838, 0.978], [9.632, 2.748, 4.022], [0.723, 5.119, 10.911], [6.186, 8.512, 9.608], [5.679, 9.552, 1.013], [6.043, 7.32, 6.642], [9.157, 5.66, 4.3], [0.856, 2.984, 9.086], [1.988, 0.338, 8.614], [5.368, 9.643, 5.985], [5.755, 0.707, 4.024], [6.549, 0.014, 8.878], [8.266, 8.619, 5.064], [10.88, 8.516, 6.688], [6.155, 0.747, 0.117], [1.25, 3.288, 5.061], [9.383, 4.927, 10.287], [3.113, 7.466, 6.057], [4.597, 9.03, 3.642], [10.514, 0.344, 4.715], [8.11, 0.212, 5.348], [3.488, 0.135, 10.71], [4.413, 6.916, 1.4], [9.689, 0.049, 7.934], [10.509, 7.578, 0.947], [6.006, 2.293, 2.055], [9.674, 2.33, 9.402], [2.247, 10.743, 5.33], [9.01, 0.162, 10.89], [5.2, 4.726, 0.094], [0.184, 10.02, 9.625], [1.929, 5.259, 7.47], [6.66, 5.821, 9.177], [7.02, 3.195, 4.345], [4.806, 4.15, 5.64], [0.892, 0.991, 2.62], [3.252, 2.587, 0.901], [8.991, 7.853, 9.637], [9.685, 2.794, 1.194], [10.039, 10.091, 2.044], [0.321, 1.492, 6.801], [7.782, 1.767, 7.405], [2.199, 7.771, 2.603], [6.292, 6.553, 3.888], [10.574, 8.596, 3.94], [3.851, 10.991, 2.316], [7.104, 3.002, 10.421], [8.271, 0.795, 2.437], [3.723, 8.637, 10.754], [4.439, 4.459, 2.933], [6.903, 6.719, 0.573], [10.118, 3.678, 6.434], [7.98, 9.343, 7.61]], "Sr": [[4.239, 4.501, 7.964], [8.206, 8.845, 0.667], [2.558, 5.0, 1.292], [7.267, 4.954, 5.856], [2.827, 5.55, 4.593]], "Zr": [[1.341, 7.17, 7.129], [9.784, 7.239, 5.353], [7.921, 1.342, 9.603], [9.494, 1.69, 6.091], [0.083, 0.925, 8.91], [0.442, 8.627, 2.215], [6.808, 11.109, 6.845], [4.999, 2.839, 4.167], [5.118, 7.008, 10.512]]}}, "run_times": ["melt and quench on the learned potential PET-MAD-S 1.6 (with VASP's single points, to correct its pressure), 6 runs (100 to 103 atoms): 5,939 to 6,882 s each on 4 vCPUs (Intel Xeon).", "r²SCAN+rVV10 relaxation in VASP, 6 runs (100 to 103 atoms): 368 to 2,148 s each on 16 vCPUs (AMD EPYC, Intel Xeon).", "r²SCAN response to a field in VASP, 4 runs (101 to 103 atoms): 888 to 1,944 s each on 16 vCPUs (AMD EPYC, Intel Xeon).", "r²SCAN+rVV10 force constants in VASP, 4 runs (101 to 103 atoms): 550 to 1,330 s each on 16 vCPUs (AMD EPYC).", "r²SCAN+rVV10 elastic constants in VASP, 6 runs (100 to 103 atoms): 977 to 1,794 s each on 16 vCPUs (AMD EPYC, Intel Xeon).", "HSE06 levels in VASP, 4 runs (101 to 103 atoms): 269 to 407 s each on 16 vCPUs (AMD EPYC).", "r²SCAN optical spectrum in VASP, 4 runs (101 to 103 atoms): 460 to 800 s each on 16 vCPUs (AMD EPYC, Intel Xeon)."]}